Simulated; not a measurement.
{"series": "Capture at the (0/-1) level of defects on a site of Ge in rutile GeO₂", "what_changes": "the atom that is put in", "about": "These values are gathered from the members' own records, and the series may have further members that aren't given here. A pair of members is compared in the methods that have both. The methods disagree on it if two put it in opposite orders, each by more than any stated margin, and it's otherwise too close to tell if one is within that margin. Signs are counted likewise. A percentage is null where the mean size is within the margin. Agreement between methods doesn't show that they're right.", "quantities": [{"quantity": "the level above the valence band, in eV", "methods_and_checks": ["DFT, in supercells of 120 to 224 sites, with the screened hybrid HSE06, r²SCAN with 1/ε∞ of exact exchange (DD-r²SCAN), the middle-range hybrid HISS and plain r²SCAN. Each has its own band edges and its own curves, along the line between the two charges' minima. A small v is a vacancy. HSE06's levels passed their lab check, missing 55 measured ones, mostly in Si, Ge and GaN, by 0.13 eV on average (10% of the gap), while HISS's and r²SCAN's failed it. HSE06's differences within a host missed by 0.14 eV, nearly their own mean size, its only three in oxides were about 0.4 eV too shallow, and no gate oxide or silicon nitride was checked."], "members": [{"member": "v_Ge", "note": "Its own record has further notes.", "HSE06": 1.71, "DD-r²SCAN": 2.3, "HISS": 2.28, "r²SCAN": 0.88}, {"member": "Al_Ge", "DD-r²SCAN": 0.92}, {"member": "Sc_Ge", "DD-r²SCAN": 0.91, "HISS": 0.84}, {"member": "Ti_Ge", "note": "It's outside the gap in r²SCAN.", "HSE06": 3.56, "DD-r²SCAN": 4.0, "HISS": 3.84, "r²SCAN": 2.95}, {"member": "V_Ge", "HSE06": 2.68, "DD-r²SCAN": 2.96, "HISS": 2.86}, {"member": "Cr_Ge", "HSE06": 1.54, "DD-r²SCAN": 1.74, "HISS": 1.68}, {"member": "Mn_Ge", "note": "Its own record has further notes.", "HSE06": 2.46, "DD-r²SCAN": 2.79, "HISS": 2.65, "r²SCAN": 2.2}, {"member": "Co_Ge", "note": "Its own record has further notes.", "DD-r²SCAN": 1.54, "r²SCAN": 0.83}, {"member": "Ni_Ge", "HSE06": 1.16, "HISS": 1.39, "r²SCAN": 0.88}, {"member": "Cu_Ge", "HSE06": 0.35, "HISS": 0.97}, {"member": "Ga_Ge", "DD-r²SCAN": 0.92}, {"member": "As_Ge", "note": "0 is never the stable charge. It's outside the gap in r²SCAN.", "HSE06": 3.41, "DD-r²SCAN": 4.07, "HISS": 4.03, "r²SCAN": 2.56}, {"member": "Y_Ge", "HSE06": 0.34, "DD-r²SCAN": 1.0, "HISS": 0.92}, {"member": "Mo_Ge", "note": "It's outside the gap in r²SCAN.", "HSE06": 3.7, "DD-r²SCAN": 4.1, "HISS": 4.13, "r²SCAN": 2.95}, {"member": "Tc_Ge", "note": "It's outside the gap in r²SCAN.", "HSE06": 3.53, "DD-r²SCAN": 4.21, "HISS": 4.09, "r²SCAN": 2.8}, {"member": "Ru_Ge", "HSE06": 2.91, "DD-r²SCAN": 3.46, "HISS": 3.32, "r²SCAN": 2.27}, {"member": "Rh_Ge", "HSE06": 1.92, "DD-r²SCAN": 2.41, "HISS": 2.26, "r²SCAN": 1.37}, {"member": "Pd_Ge", "HSE06": 2.9, "DD-r²SCAN": 3.29, "HISS": 3.27}, {"member": "Ag_Ge", "HSE06": 1.46, "DD-r²SCAN": 1.79, "HISS": 1.76, "r²SCAN": 0.88}, {"member": "Cd_Ge", "HSE06": 0.72, "DD-r²SCAN": 1.21}, {"member": "Os_Ge", "note": "It's outside the gap in r²SCAN.", "HSE06": 3.73, "DD-r²SCAN": 4.32, "HISS": 4.3, "r²SCAN": 2.96}, {"member": "Ir_Ge", "HSE06": 2.79, "DD-r²SCAN": 3.34, "HISS": 3.3, "r²SCAN": 2.12}, {"member": "Au_Ge", "HSE06": 2.67, "DD-r²SCAN": 3.06, "HISS": 3.14, "r²SCAN": 1.91}, {"member": "Hg_Ge", "HSE06": 1.67, "DD-r²SCAN": 2.2, "HISS": 2.12, "r²SCAN": 1.03}]}, {"quantity": "the mean of the two charges' relaxation energies, in eV", "methods_and_checks": ["DFT, in supercells of 120 to 224 sites, with the screened hybrid HSE06, r²SCAN with 1/ε∞ of exact exchange (DD-r²SCAN), the middle-range hybrid HISS and plain r²SCAN. Each has its own band edges and its own curves, along the line between the two charges' minima. A small v is a vacancy. These missed their lab check: 20 in HSE06, mostly in GaN, were too large by 0.17 eV on average (53% of their mean), as an offset and not a factor, though changes within a host were good to 28%."], "members": [{"member": "v_Ge", "note": "Its own record has further notes.", "HSE06": 1.2, "DD-r²SCAN": 1.32, "HISS": 1.48}, {"member": "Al_Ge", "note": "HSE06's, DD-r²SCAN's and HISS's rest on an extended curve.", "DD-r²SCAN": 1.42, "HISS": 1.51}, {"member": "Sc_Ge", "note": "HSE06's, DD-r²SCAN's and HISS's rest on an extended curve.", "DD-r²SCAN": 1.39, "HISS": 1.47}, {"member": "Ti_Ge", "note": "r²SCAN's rests on an extended curve.", "HSE06": 0.85, "DD-r²SCAN": 0.91, "r²SCAN": 0.66}, {"member": "V_Ge", "HSE06": 0.89, "HISS": 0.99, "r²SCAN": 0.79}, {"member": "Cr_Ge", "DD-r²SCAN": 0.91, "r²SCAN": 0.77}, {"member": "Mn_Ge", "note": "Its own record has further notes.", "DD-r²SCAN": 1.2, "HISS": 1.26}, {"member": "Co_Ge", "note": "Its own record has further notes.", "HSE06": 0.72, "DD-r²SCAN": 0.74, "r²SCAN": 0.64}, {"member": "Ni_Ge", "HSE06": 0.97, "r²SCAN": 0.85}, {"member": "Cu_Ge", "note": "HSE06's and DD-r²SCAN's rest on an extended curve.", "HSE06": 1.03, "DD-r²SCAN": 1.22, "HISS": 1.29}, {"member": "Ga_Ge", "note": "HSE06's, DD-r²SCAN's and HISS's rest on an extended curve.", "HSE06": 1.11, "HISS": 1.5}, {"member": "As_Ge", "note": "0 is never the stable charge. HSE06's and r²SCAN's rest on an extended curve.", "HISS": 1.31, "r²SCAN": 0.88}, {"member": "Y_Ge", "note": "HSE06's, DD-r²SCAN's and HISS's rest on an extended curve.", "DD-r²SCAN": 1.42, "HISS": 1.5}, {"member": "Mo_Ge", "note": "r²SCAN's rests on an extended curve.", "DD-r²SCAN": 0.91, "r²SCAN": 0.73}, {"member": "Tc_Ge", "HSE06": 0.68, "DD-r²SCAN": 0.73, "HISS": 0.76, "r²SCAN": 0.6}, {"member": "Ru_Ge", "HSE06": 0.74, "HISS": 0.82, "r²SCAN": 0.68}, {"member": "Rh_Ge", "HSE06": 0.73, "DD-r²SCAN": 0.77, "r²SCAN": 0.67}, {"member": "Pd_Ge", "HSE06": 1.08, "DD-r²SCAN": 1.14, "HISS": 1.2}, {"member": "Ag_Ge", "HISS": 1.03, "r²SCAN": 0.79}, {"member": "Cd_Ge", "note": "r²SCAN's rests on an extended curve.", "DD-r²SCAN": 0.74, "HISS": 0.77}, {"member": "Os_Ge", "HSE06": 0.73, "DD-r²SCAN": 0.77}, {"member": "Ir_Ge", "DD-r²SCAN": 0.79, "HISS": 0.82}, {"member": "Au_Ge", "DD-r²SCAN": 1.22, "HISS": 1.3}, {"member": "Hg_Ge", "HSE06": 0.83, "DD-r²SCAN": 0.88}]}, {"quantity": "the classical barrier to capturing an electron, in eV, where the level is in the gap and the curves give one under 2.5", "methods_and_checks": ["DFT, in supercells of 120 to 224 sites, with the screened hybrid HSE06, r²SCAN with 1/ε∞ of exact exchange (DD-r²SCAN), the middle-range hybrid HISS and plain r²SCAN. Each has its own band edges and its own curves, along the line between the two charges' minima. A small v is a vacancy. These missed their lab check: half of 16 in HSE06 were 0.12 to 2.3 eV where the measured activation energy is under 0.09, so a high one doesn't show that the real capture is slow."], "members": [{"member": "v_Ge", "note": "Its own record has further notes.", "HSE06": 0.09}, {"member": "Al_Ge"}, {"member": "Sc_Ge"}, {"member": "Ti_Ge", "DD-r²SCAN": 0.0, "HISS": 0.02}, {"member": "V_Ge", "HSE06": 0.01, "r²SCAN": 0.07}, {"member": "Cr_Ge"}, {"member": "Mn_Ge", "note": "Its own record has further notes.", "HSE06": 0.0}, {"member": "Co_Ge", "note": "Its own record has further notes."}, {"member": "Ni_Ge", "note": "HSE06's, DD-r²SCAN's, HISS's and r²SCAN's rest on an extended curve."}, {"member": "Cu_Ge"}, {"member": "Ga_Ge"}, {"member": "As_Ge", "note": "0 is never the stable charge.", "DD-r²SCAN": 0.01, "HISS": 0.02}, {"member": "Y_Ge"}, {"member": "Mo_Ge", "DD-r²SCAN": 0.0, "HISS": 0.0}, {"member": "Tc_Ge", "HSE06": 0.07, "DD-r²SCAN": 0.0, "HISS": 0.01}, {"member": "Ru_Ge", "HSE06": 0.01, "r²SCAN": 0.07}, {"member": "Rh_Ge", "r²SCAN": 0.08}, {"member": "Pd_Ge", "note": "DD-r²SCAN's and HISS's rest on an extended curve.", "HSE06": 0.01, "DD-r²SCAN": 0.06, "HISS": 0.06}, {"member": "Ag_Ge"}, {"member": "Cd_Ge", "note": "HSE06's and r²SCAN's rest on an extended curve."}, {"member": "Os_Ge", "DD-r²SCAN": 0.0, "HISS": 0.0}, {"member": "Ir_Ge", "HSE06": 0.02, "r²SCAN": 0.03}, {"member": "Au_Ge", "HSE06": 0.0, "DD-r²SCAN": 0.08, "HISS": 0.05, "r²SCAN": 0.05}, {"member": "Hg_Ge", "note": "HSE06's, DD-r²SCAN's, HISS's and r²SCAN's rest on an extended curve."}]}, {"quantity": "the classical barrier to capturing a hole, in eV, where the level is in the gap and the curves give one under 2.5", "methods_and_checks": ["DFT, in supercells of 120 to 224 sites, with the screened hybrid HSE06, r²SCAN with 1/ε∞ of exact exchange (DD-r²SCAN), the middle-range hybrid HISS and plain r²SCAN. Each has its own band edges and its own curves, along the line between the two charges' minima. A small v is a vacancy. These missed their lab check: half of 16 in HSE06 were 0.12 to 2.3 eV where the measured activation energy is under 0.09, so a high one doesn't show that the real capture is slow."], "members": [{"member": "v_Ge", "note": "Its own record has further notes. r²SCAN's rests on an extended curve.", "r²SCAN": 0.0}, {"member": "Al_Ge", "note": "HSE06's, DD-r²SCAN's and HISS's rest on an extended curve.", "DD-r²SCAN": 0.04, "HISS": 0.07}, {"member": "Sc_Ge", "note": "HSE06's, DD-r²SCAN's and HISS's rest on an extended curve.", "DD-r²SCAN": 0.03, "HISS": 0.06}, {"member": "Ti_Ge", "HISS": 2.26}, {"member": "V_Ge"}, {"member": "Cr_Ge", "note": "r²SCAN's rests on an extended curve.", "r²SCAN": 0.05}, {"member": "Mn_Ge", "note": "Its own record has further notes."}, {"member": "Co_Ge", "note": "Its own record has further notes. r²SCAN's rests on an extended curve.", "HSE06": 0.07, "r²SCAN": 0.02}, {"member": "Ni_Ge", "HSE06": 0.01, "DD-r²SCAN": 0.04, "HISS": 0.03, "r²SCAN": 0.0}, {"member": "Cu_Ge", "note": "HSE06's, DD-r²SCAN's and HISS's rest on an extended curve.", "DD-r²SCAN": 0.01, "HISS": 0.02}, {"member": "Ga_Ge", "note": "HSE06's, DD-r²SCAN's and HISS's rest on an extended curve.", "DD-r²SCAN": 0.04, "HISS": 0.07}, {"member": "As_Ge", "note": "0 is never the stable charge."}, {"member": "Y_Ge", "note": "HSE06's, DD-r²SCAN's and HISS's rest on an extended curve.", "DD-r²SCAN": 0.02, "HISS": 0.05}, {"member": "Mo_Ge"}, {"member": "Tc_Ge", "note": "HSE06's is over 2.5."}, {"member": "Ru_Ge"}, {"member": "Rh_Ge"}, {"member": "Pd_Ge"}, {"member": "Ag_Ge", "note": "HSE06's, DD-r²SCAN's, HISS's and r²SCAN's rest on an extended curve.", "r²SCAN": 0.01}, {"member": "Cd_Ge", "note": "HSE06's and r²SCAN's rest on an extended curve.", "HSE06": 0.0, "DD-r²SCAN": 0.09, "HISS": 0.04, "r²SCAN": 0.06}, {"member": "Os_Ge", "note": "HSE06's is over 2.5."}, {"member": "Ir_Ge"}, {"member": "Au_Ge", "note": "HSE06's, DD-r²SCAN's, HISS's and r²SCAN's rest on an extended curve."}, {"member": "Hg_Ge", "r²SCAN": 0.03}]}]}